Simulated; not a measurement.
{"formula": "NaCrTi2O6", "space_group": "C2/c", "property": "refractive index and optical absorption", "method": {"name": "r²SCAN+U by independent particles, moved to HSE06's gap, without excitons, local fields, phonons or spin–orbit coupling", "program": "dft", "known_error": "We have no test on magnets, and in our tests on 54 other crystals with direct gaps over 1.2 eV, it missed the refractive index measured below the gap by 3% on average."}, "notes": ["In a magnet one shift for all transitions is crude, and those within an ion's own shell, which colour many such crystals, are missing.", "The onsets share the error of HSE06's gap. In our tests on 44 magnetic insulators of 3d metals, HSE06 missed the measured gap, mostly an edge of absorption, by 0.7 eV on average, and was usually too wide.", "The remaining notes are on the crystal's structure and ground state.", "In our tests on oxides, the gap in r²SCAN with a U missed measured ones by 0.5 eV on average, and was about as often too wide as too narrow.", "r²SCAN+U can choose the wrong magnetic order, or give one to a crystal that really has none."], "structure": {"cell": {"a": 10.82, "b": 8.95, "c": 5.498, "beta": 112.21}, "sites": [["Na", "4e", 0, 0.2001, 0.25], ["Cr", "4e", 0, 0.5743, 0.25], ["Ti", "8f", 0.2253, 0.1048, 0.8364], ["O", "8f", 0.097, 0.4163, 0.1406], ["O", "8f", 0.1502, 0.0225, 0.5033], ["O", "8f", 0.1498, 0.2887, 0.7772]], "relaxed_in": "r²SCAN+U (U = 1 eV on Cr and 1.4 eV on Ti)", "starting_structure": "a calculated one from the Open Quantum Materials Database"}, "values": {"refractive_index_at_long_wavelengths": 2.01, "electronic_permittivity": 4.02, "refractive_index_at_589_nm": 2.06, "refractive_index_at_589_nm_by_polarisation": {"at 53° from c": 2.03, "at 31° from a": 2.07, "along b": 2.08}, "birefringence_at_long_wavelengths": 0.05, "birefringence_at_589_nm": 0.056, "abbe_number": 26, "onset_of_direct_absorption_at_1_per_μm_eV": 4.29, "onset_above_band_gap_eV": 0.1, "onset_of_direct_absorption_at_10_per_μm_eV": 4.55, "direct_absorption_at_589_nm_per_μm": 0, "efficiency_of_an_ideal_solar_cell_0.5_μm_thick_by_direct_absorption_percent": 0.0}, "ground_state": {"method": "r²SCAN+U", "program": "dft", "energy_above_hull_meV_per_atom": 43, "magnetic_order": "antiferromagnetic"}, "notes_on_the_results": {"notes": ["Every transition is moved up by 1.34 eV, which makes the least direct gap 4.24 eV, as in HSE06. The band gap in HSE06 is 4.19 eV, and without phonons nothing is absorbed between the two.", "The transition across r²SCAN+U's least direct gap is weak: its Kane energy 2|p|²/m is 0.01 eV, as a mean over polarisations. The first transition at that point whose mean Kane energy is 1 eV or more lies 1.45 eV higher.", "The polarisations' onsets lie close together: their spread, from where one reaches 1 per μm to where all do, is 0.04 eV.", "Up to 11 eV, the mean ε₂, smoothed by 0.1 eV, has peaks of 1.1 at 5.0 eV, 5.9 at 6.8 eV and 5.6 at 8.2 eV."]}, "run_times": {"this_property": ["HSE06 single point with band energies (40 atoms, 16 k-points, bands at 7 k-points, spin-polarised): 2.3 min on 32 vCPUs (AMD EPYC).", "r²SCAN+U single point with independent-particle optics (40 atoms, 84 k-points, 336 bands, k·p interpolation between the k-points, spin-polarised): 1.8 min on 16 vCPUs (AMD EPYC).", "r²SCAN+U single point with independent-particle optics (40 atoms, 84 k-points, 1 k-point for the optics, 120 empty bands, spin-polarised): 70 s on 16 vCPUs (AMD EPYC).", "Together these used 2.0 vCPU-hours."]}}